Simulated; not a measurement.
{"formula": "Co2Al2Si", "space_group": "P-3m1", "property": "Bader charges", "method": {"name": "r²SCAN, with Bader's analysis of the density", "program": "our DFT code", "known_error": "In our tests on over 100 crystals, our DFT code's and VASP's mean charges of an element differed by 0.01 e in the median, and by about 0.3 e at most, in perchlorates, where our DFT code's match a calculation with all the electrons."}, "notes": ["A Bader charge is not an oxidation state: in a salt it's usually smaller, and in an alloy it also counts how the atoms share the space.", "Our own script averages the atoms' charges, and gives any maximum of the density on a bond between two like atoms of a non-metal or metalloid to those atoms.", "Electrons between the atoms, as in an electride, count as an atom's unless the density has a maximum there.", "The remaining notes are on the crystal's structure and ground state.", "r²SCAN puts the magnetic metals Cr, Fe and Co too low in energy beside many of their compounds, so one that has been made can seem unstable, most of all where that element is among its competing phases."], "values": {"mean_charges_e": {"Co": -1.94, "Al": 1.9, "Si": 0.09}, "mean_basin_volumes_Å3": {"Co": 18.4, "Al": 6.5, "Si": 13.5}}, "structure": {"cell": {"a": 3.86, "c": 4.907}, "sites": [["Co", "2d", "1/3", "2/3", 0.1381], ["Al", "2d", "1/3", "2/3", 0.6444], ["Si", "1a", 0, 0, 0]], "relaxed_in": "r²SCAN", "starting_structure": "a calculated one from the Alexandria database"}, "ground_state": {"method": "r²SCAN", "program": "our DFT code", "energy_above_hull_meV_per_atom": 31, "magnetic_order": "none"}, "run_times": {"this_property": ["Our DFT code, r²SCAN single point with Bader charges (5 atoms, 1,690 k-points): 19 s on 4 vCPUs (AMD EPYC)."]}}